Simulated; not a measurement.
{"formula": "Bi3Se4", "space_group": "Cmmm", "property": "orbital make-up of the electronic states", "method": {"name": "r²SCAN+rVV10, with Löwdin's projections of the states", "program": "our DFT code", "known_error": "In our tests on 61 crystals, our DFT code and VASP agreed within 0.05 eV on a centre and 1 point on a share nine times in ten, but another choice of orbitals often changes a share by 10 to 60% of itself, and typically moves a centre by 0.1 eV, or by 0.3 for an early metal's d and 0.7 for a metal's p."}, "notes": ["Our DFT code projects the states on free atoms' orbitals, made orthogonal by Löwdin's method, and our own script averages over energy, so counts and shares are approximate.", "A shell's centre is the mean energy of the middle 80% of its filled states, over all its element's atoms, and its marks are the means around their 10% and 90% points. Its count includes its share of the bonds, so a formally empty shell has one too.", "Energies are from the Fermi level, and states are counted down to −17 eV. A shell may have gaps between its marks, so its centre is a mean and needn't be a level. Weight in a distant band can pull a mark far out, and the centre too.", "Densities of states are of both spins, and are converged to about 5%, except beside narrow peaks and in dips. Those at the Fermi level are averaged over about 0.1 eV, so beside a steep edge they take in its tail.", "The rest of the states lies in shells that aren't named, such as most elements' outer s, or in no orbital, as between the atoms.", "These states are calculated without spin–orbit coupling, which would split Bi 6p and Se 4p."], "caution": "The crystal's structure or ground state is in some doubt; see the notes after the results.", "structure": {"cell": {"a": 8.435, "b": 11.666, "c": 4.25}, "sites": [["Bi", "2a", 0, 0, 0], ["Bi", "4f", 0.25, 0.25, 0.5], ["Se", "4h", 0.2448, 0, 0.5], ["Se", "4i", 0, 0.2543, 0]], "relaxed_in": "r²SCAN+rVV10", "starting_structure": "a calculated one from the Alexandria database"}, "values": {"filled_shells": {"Bi 6s": {"electrons_per_atom": 2.0, "centre_eV": -11.39, "lower_mark_eV": -14.5, "upper_mark_eV": -5.3}, "Bi 6p": {"electrons_per_atom": 2.4, "centre_eV": null, "lower_mark_eV": null, "upper_mark_eV": -1.4}, "Se 4p": {"electrons_per_atom": 4.5, "centre_eV": -3.47, "lower_mark_eV": -6.4, "upper_mark_eV": -1.9}}, "states_at_the_fermi_level_per_eV_per_atom": 0.39, "mean_states_per_eV_per_atom_in_ranges_from_the_fermi_level": {"−1.5 to 0 eV": 0.096, "−0.3 to 0 eV": 0.3, "0 to 0.3 eV": 0.49, "0 to 1.5 eV": 0.49}, "shares_at_the_fermi_level_percent": {"Bi 6p": 71, "Se 4p": 18, "Bi 6s": 1, "the rest": 11}, "states_at_the_fermi_level_per_eV_per_atom_of_its_element": {"Bi 6s": 0.009, "Bi 6p": 0.64, "Se 4p": 0.12}}, "ground_state": {"method": "r²SCAN+rVV10", "program": "our DFT code", "energy_above_hull_meV_per_atom": 89, "magnetic_order": "none"}, "notes_on_the_results": {"notes": ["Part of Bi 6p lies far down, among the s bands, which pull its lower mark down to −11.3 eV, and can pull its centre too, which comes out at −4.68 eV, so neither is given as a value.", "Within 1.5 eV of the Fermi level the density of states, per eV and atom and averaged over about 0.1 eV, is highest (0.58) at the upper end of that range. Unaveraged, it is under 0.002, as in a gap or a very light band, from about −1.45 to −1.00 eV.", "The remaining notes are on the crystal's structure and ground state.", "Another structure of this formula, one from Alexandria in space group R-3m, lies 13 meV per atom below the crystal.", "Spin–orbit coupling takes the ground state's density of states at the Fermi level from 0.39 to 0.28 per eV per atom."]}, "run_times": {"this_property": ["Our DFT code, r²SCAN+rVV10 single point with density of states (7 atoms, 225 k-points, 1,600-point k-mesh for the density of states): 21 s on 16 vCPUs (AMD EPYC)."]}}